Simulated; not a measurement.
{"step": "AlCl3* → AlCl2* + Cl*", "covered_by": "N(CH3)2*, 5 in the cell, or 3.6 a nm²", "face": "Al₃Ti(110)", "about": "Part of a network of reactions for the thermal atomic layer deposition of Al3Ti on itself. The slab was cut from the crystal at rev-vdW-DF2's lattice (a = 3.833, c = 8.610 Å), and is 8.1 Å thick, with its lowest 57% of atoms held and Al outermost. In rev-vdW-DF2 it had the lowest surface energy of 23 endings of 9 low-index faces that aren't polar, each in its smallest cell, at chemical potentials midway between those of the film's equilibria with its two neighbouring solids. In rev-vdW-DF2's tests of this slab with Cl, CO and an adatom, a finer k-mesh than the energies' moved an energy of adsorption by up to 0.03 eV (1.9%), a wider cell (where the site was the same) by 0.007 eV (0.5%), and more held layers by 0.07 eV (4.5%), where the percentages are of those energies' mean size.", "method": "Plane-wave PAW DFT in our DFT code. rev-vdW-DF2 made the structures and vibrations, from starts that learned potentials proposed, and r²SCAN+rVV10, optB88-vdW and RPBE are single points on those structures. optB88-vdW is close kin to rev-vdW-DF2, so their agreement shows little. RPBE has no dispersion, so it binds large fragments too weakly, to the slab and to each other. A star marks what is adsorbed. Energies are electronic, with no zero-point energy unless they say so. PET-MAD ran with D3 dispersion. The slab is Al66Ti18, with its lowest 48 atoms held, in a cell of 1.40 nm² by 25 Å, with a dipole correction. Its k-mesh is 2×2 shifted for structures and 3×3 shifted for energies, which are extrapolated from a Gaussian smearing of 0.2 eV. Each energy had a search for lower electronic states. rev-vdW-DF2's also tested for a magnet, and the other methods have spin only where it found one. In a bond or a structure the slab's atoms are marked (s) and the layer's (l), and z is from the slab's highest atom under the layer alone. Atoms count as bonded within 1.22 times the sum of their covalent radii plus 0.1 Å, and hollows of different stacking aren't told apart. Wavenumbers are with the slab held still, so by the reduced mass the stretch of a bond to one of its atoms is too low, by up to about half where that atom is much the lighter. The layer is held still too, so the stretch of a heavy atom's bond to one of its light atoms can be several times too low. The layer's copies are spectators, and whatever the equation names is added to them. Every structure has that same count, which stay whole on the slab but are arranged anew, and its energy is taken against the layer alone, as its own search arranged it, which needn't be the lowest way. What is added can squeeze the spectators into the rest of a small cell, which can cost more than on a wide face at this coverage. Only a metal atom that is added, bare or in a complex, may bond to spectators, and not if one of its ligands is their like. Any other bond to one counts as another species, and so as another step. Whether such a layer would form, or last at a process's temperature, isn't tested here. Each reactant and product is at its lowest found, in a cell of its own with the whole layer. But AlCl3* was sought by landing the free molecule, so a lower form may lie behind a barrier. A path may pass through such a form, and the values still count from the given one.", "the_layer_alone_in_rev-vdW-DF2": {"copies_by_their_bonds": {"N to 2 Al": 5}}, "search": "The learned potential PET-MAD began 18 scans and 40 guesses with the bonds half made, tried tops in 64 further arrangements of the spectators, and refined the lowest. DFT tried 2 of its lowest paths, and a lower one may exist. Moves between sites, of the spectators too, are taken to be faster than the step.", "known_errors": ["Against 15 barriers of small molecules on Ru, Rh, Ir and NiAl, derived from measurements (three are those of functionals that match molecular beams, one of them RPBE), the mean absolute error was 0.41 eV (46% of the mean size) in rev-vdW-DF2, 0.50 (55%) in r²SCAN+rVV10, 0.35 (39%) in optB88-vdW and 0.16 (18%) in RPBE. On average rev-vdW-DF2 put the 7 from the gas 0.56 eV (77%) too low, the 5 splittings on the surface 0.29 eV (31%) too low and the 3 recombinations 0.28 eV (22%) too high. In rev-vdW-DF2, 29 differences between them of over 0.2 eV (0.87 on average) were 58% off, and 86% had the right sign. So rev-vdW-DF2 missed our pass mark (0.2 eV and 25%, with differences under 50% off and 85% right in sign). RPBE met it. Trends between faces are barely tested. No measured case had a halogen, a precursor or a large ligand, or was on Mo or a silicide.", "In all 26 whole reactions that were checked against tabulated enthalpies (of metal halides, carbonyls and RuO₄), all four methods put the way from the gaseous precursor to the film too far uphill, by a mean 1.6 to 1.9 eV a molecule (47% to 57% of the mean size). Their spread doesn't show this error, and how it's shared among the steps is unknown.", "That check is of clean faces. Among spectators only two values were checked, water's binding among O on Ru and CO's barrier to burning among O on Rh (with 0.44 of a layer, against the measured 0.5), and the mean absolute error was 0.18 eV (20% of the mean size) in rev-vdW-DF2, 0.33 (37%) in r²SCAN+rVV10, 0.18 (21%) in optB88-vdW and 0.27 (30%) in RPBE. These are too few for a pass.", "A lower arrangement may exist. A fragment that is no step's reactant has seldom had such a start.", "Of 161 random states and tops on covered faces, a search twice as long from another seed found one lower by over 0.1 eV for 29 (18%), by 1.12 eV at most, and only a higher one for 25. It found one for 1 of the 2 that had none.", "In 14 random cases with no spin in the narrower cells, VASP's r²SCAN+rVV10 gave the saddles' heights over their two ends within 0.008 eV of this program's on average (1.0% of their mean size), and 0.04 eV at worst."], "outcome": "The top is a saddle that was converged on DFT's forces, with a negative curvature along its mode. DFT relaxations from its two sides gave the structures before and after it. Those could stop at 0.05 eV/Å, so either may be a shelf and no true minimum.", "top_above_the_reactants_eV": {"covered": {"r²SCAN+rVV10": 1.45, "optB88-vdW": 1.28, "RPBE": 1.27}, "clean": {"rev-vdW-DF2": 0.24, "r²SCAN+rVV10": 0.29, "optB88-vdW": 0.26, "RPBE": 0.25}}, "top_above_the_free_molecule_eV": {"covered": {"r²SCAN+rVV10": -0.47, "optB88-vdW": -0.49, "RPBE": 1.25, "signs": "differ, but only by RPBE's"}, "clean": {"rev-vdW-DF2": -1.82, "r²SCAN+rVV10": -1.86, "optB88-vdW": -1.79, "RPBE": -0.97}}, "rise_of_the_top_from_the_clean_face_eV": {"r²SCAN+rVV10": 1.38, "optB88-vdW": 1.3, "RPBE": 2.22, "signs": "agree"}, "entrance": "PET-MAD pressed the molecule through the layer onto the slab and lifted it off in several ways, and DFT relaxed only the highest point of the lowest one or two, with the height of its centre held and springs that keep its bonds from stretching far, which can raise it. A point whose layer then moved by over 0.8 Å is passed over, so the easiest way in may be lower. It lay 5.0 Å from the slab, and at -0.38 eV against the free molecule in rev-vdW-DF2. So no clear barrier over the gas was seen, but the potential may hide one further in.", "rates": {"about": "By transition-state theory, at kT/h over the highest in free energy of the top and the two sides, with no tunnelling, diffusion or count of equivalent paths. Where two fragments meet, a constant is per site, and is to be multiplied by both coverages. The adsorbate's atoms vibrate harmonically on a rigid slab, with imaginary modes and those under 50 cm⁻¹ raised to that, which understates the entropy of what is loosely bound. They leave out the layer's own vibrations and the entropy of its arrangements. The products apart have no energy here, so no rise to them is counted.", "°C": [200, 300, 400], "forward": {"rev-vdW-DF2_zero_point_change_to_the_top_eV": -0.01, "rev-vdW-DF2_prefactor_over_the_top_at_300_°C_per_s": "1.6e+13", "log10_rate_constant_per_s": {"rev-vdW-DF2": [-0.9, 1.6, 3.3], "r²SCAN+rVV10": [-2.1, 0.6, 2.5], "optB88-vdW": [-0.3, 2.0, 3.7], "RPBE": [-0.2, 2.1, 3.8], "range": [1.9, 1.5, 1.3], "range_without_RPBE": [1.8, 1.4, 1.2]}}, "from_the_gas": {"about": "Of an ideal gas that is trapped at every collision, and then either leaves or takes this step, on 15 sites a nm². It assumes a free way to where the path begins, which may be a ready hole in the layer, so the real chance may be orders of magnitude lower.", "collisions_per_site_and_s_at_10_Pa": [7000.0, 6400.0, 5900.0], "log10_chance_per_collision_if_the_way_in_is_free": {"rev-vdW-DF2": [-0.6, -1.0, -1.3], "r²SCAN+rVV10": [-0.1, -0.5, -0.8], "optB88-vdW": [-0.1, -0.4, -0.7], "RPBE": [-18.0, -15.4, -13.7], "range": [17.9, 15.0, 13.0], "range_without_RPBE": [0.5, 0.6, 0.6]}}}, "in_rev-vdW-DF2": {"apart": {"AlCl3*": "Al to 4 Al and 1 Ti; Cl to 1 Al (×2)"}, "along_the_path": {"before": {"eV_against_the_top_on_the_structures_mesh": -0.86, "parting_Al1–Cl2_Å": 2.23, "bonded": "Al to 2 Al"}, "top": {"eV_against_the_top_on_the_structures_mesh": 0.0, "parting_Al1–Cl2_Å": 4.41, "bonded": "Al to 2 Al; Cl to 2 Al; Cl to 1 Al"}, "after": {"eV_against_the_top_on_the_structures_mesh": -0.6, "parting_Al1–Cl2_Å": 5.54, "bonded": "Al to 4 Al and 1 Ti; Cl to 2 Al; Cl to 1 Al"}}, "at_the_top": {"bonds_to_the_slab_Å": {"Al1–Al(s)": [2.55, 2.94], "Cl2–Al(s)": [2.42, 2.42], "Cl3–Al(s)": [2.71]}, "own_bonds_Å": {"Al1–Cl3": 2.24, "Al1–Cl4": 2.17}, "bader_charge_e": "not given, as its basins were doubtful", "work_function_eV": {"the_layer_alone": 3.06, "with_it": 3.79}, "wavenumbers_cm-1": "71i 37 69 84 85 109 146 194 202 221 371 436", "to_the_nearest_spectators_Å": ["Cl2–H(l) 2.52", "Cl2–H(l) 2.52", "Al1–H(l) 2.80"], "structure_Å": "Al1 0.00 0.00 1.98; Cl2 0.43 -4.38 1.97; Cl3 1.93 -0.95 2.59; Cl4 -1.12 -0.20 3.83; Al(s) -1.02 -0.93 -0.16; Al(s) 1.85 -0.89 -0.12; Al(s) 1.81 -5.07 0.10; Al(s) -0.98 -5.08 0.12; H(l) -1.78 -3.93 3.09; H(l) 2.67 -3.89 3.02; H(l) -2.38 1.47 1.77"}}, "run_times": ["a search for a fragment's layers with the learned potential PET-MAD (174 atoms): 5,195 s on 16 vCPUs (AMD EPYC).", "anneals by molecular dynamics, and relaxations with a learned potential, and not DFT (129 atoms): 114 s on one shared H100.", "relaxations with a learned potential, and not DFT (129 atoms): 2 s on one shared H100.", "rev-vdW-DF2 relaxation of a slab in our DFT code, 5 runs (129 atoms): 81 to 131 s each on 16 vCPUs (AMD EPYC, Intel Xeon).", "rev-vdW-DF2 single point on a slab in our DFT code, with a search for lower electronic states, 3 runs (129 to 133 atoms): 26 to 311 s each on 16 vCPUs (AMD EPYC).", "a search for a fragment's poses with the learned potential PET-MAD (88 atoms): 512 s on 16 vCPUs (AMD EPYC).", "a search for a step's saddles with the learned potential PET-MAD, 2 runs (88 to 133 atoms): 529 to 2,523 s each on 16 vCPUs (Intel Xeon).", "a search for a fragment's poses among spectators with the learned potential PET-MAD (133 atoms): 1,195 s on 16 vCPUs (Intel Xeon).", "rev-vdW-DF2 search for a saddle and its ends in our DFT code, with the learned potential PET-MAD choosing the steps (133 atoms): 1,526 s on 16 vCPUs (Intel Xeon).", "r²SCAN+rVV10 single point on a slab in our DFT code, with a search for lower electronic states, 2 runs (129 to 133 atoms): 182 to 215 s each on 16 vCPUs (AMD EPYC, Intel Xeon).", "optB88-vdW single point on a slab in our DFT code, with a search for lower electronic states, 2 runs (129 to 133 atoms): 50 to 73 s each on 16 vCPUs (AMD EPYC).", "RPBE single point on a slab in our DFT code, with a search for lower electronic states, 2 runs (129 to 133 atoms): 43 to 77 s each on 16 vCPUs (AMD EPYC, Intel Xeon).", "rev-vdW-DF2 force constants of an adsorbate by finite differences in our DFT code (133 atoms): 465 s on 16 vCPUs (Intel Xeon)."]}